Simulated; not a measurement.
{"formula": "CdSe", "space_group": "F-43m", "property": "the elastic constants, and the bulk, shear and Young's moduli", "method": {"name": "small strains, starting from the crystal as relaxed in vdW-DF2", "program": "VASP 6.6.1", "run_in": "vdW-DF2", "as_run": ["VASP strained the relaxed crystal, in vdW-DF2."], "in_general": "The cell is strained slightly along each independent direction, its atoms are relaxed, and the elastic constants are read from the stresses, in the ground state's own method and magnetic order. The moduli are Hill's means for a dense polycrystal at 0 K. They say how a perfect crystal gives at first, and nothing of when it yields or breaks. Our DFT code, VASP or ABINIT gives the forces and stresses, and our own scripts fit the constants to them. Outside our DFT code they also relax the atoms, and they correct VASP's stress for its cutoff."}, "notes": ["VASP strained the relaxed crystal, in vdW-DF2."], "values": {"bulk_modulus_in_GPa": 38, "shear_modulus_in_GPa": 13, "Young's_modulus_in_GPa": 34}, "structure": {"cell": {"a": 6.363}, "sites": [["Cd", "4a", 0, 0, 0], ["Se", "4c", 0.25, 0.25, 0.25]], "relaxed_in": "vdW-DF2", "starting_structure": "a calculated one from the Materials Project"}, "notes_on_the_results": {"notes": ["Elastic constants in GPa (atoms relaxed under strains of about 2%): C₁₁ = 47.4, C₁₂ = 32.9, C₄₄ = 18.3.", "A polycrystal, by Hill's mean: bulk modulus 37.7 GPa, shear modulus 12.6 GPa, Young's modulus 34.1 GPa, Poisson's ratio 0.35."]}, "run_times": {"this_calculation": ["The learned potential PET-OMat, finite-difference Hessian to precondition DFT's relaxation, 2 runs (2 atoms): 9 to 11 s each on 4 vCPUs (Intel Xeon).", "VASP, vdW-DF2 relaxation in a fixed cell for the elastic constants, 2 runs (2 atoms, 18×18×18 k-mesh, 3 steps): 2.2 to 3.5 min each on 16 vCPUs.", "Together these used 93 vCPU-minutes."]}}